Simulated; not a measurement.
{"formula": "SrCaYBiO6", "space_group": "P-1", "property": "relaxed structure and formation energy", "method": {"name": "r²SCAN", "program": "dft", "known_error": "On oxides and halides in our tests, it missed measured formation enthalpies by 0.07 eV per atom and volumes by 1% on average. Its competing phases and elements may have used any of our builds. Put on one zero, their energies agreed within 0.13 meV per atom in nine of ten, but about one magnetic run in fifty ended in another state."}, "notes": ["A learned potential took the relaxation's first steps, and DFT finished it. No distortion of lower symmetry was looked for, except any that an order of spins or orbitals brings, so the crystal may be unstable against one.", "The values with spin–orbit coupling rest on a further run, with no atom moved. All the others leave it out. In our tests on four compounds of Pb, formation energies lay 0.12 eV per atom below measured enthalpies on average without the coupling, and 0.03 below with it.", "The hull is built from a list of measured and predicted phases of these elements, in the same method. Most of those were relaxed by a learned potential and then loosely by DFT, which in a few left the potential's cell as it was.", "In our tests the cohesive energies of 22 transition metals missed by 0.4 eV per atom on average, and a compound carries its elements' errors in proportion.", "Without spin–orbit coupling, which lowers free atoms of Tl, Pb, Bi and Po, the cohesive energy is too high.", "A label such as Y1 counts that element's sites, in the structure's order.", "The relaxed crystal is itself among the listed phases, one from the Materials Project.", "The gap in r²SCAN is typically 20 to 30% too narrow, by our tests."], "values": {"formation_energy_eV_per_atom": -2.662, "energy_above_hull_meV_per_atom": 3, "cohesive_energy_eV_per_atom": 5.4, "band_gap_eV": 2.75, "gap_is_direct": false, "least_direct_gap_eV": 2.96, "density_g_per_cm3": 6.04, "volume_Å3_per_atom": 14.34, "magnetic_order": "none", "formation_energy_with_spin_orbit_eV_per_atom": -2.616, "band_gap_with_spin_orbit_eV": 2.79, "least_direct_gap_with_spin_orbit_eV": 2.99, "dimensions_of_bonding": 3, "is_polar": false, "nearest_neighbours_Å": {"Bi–O": 2.09, "Y–O": 2.22, "Ca–O": 2.35, "Sr–O": 2.49}, "neighbours": {"Sr": "8 O at 2.49 to 2.93 Å [2 more O at 3.44 to 3.54 Å]", "Ca": "8 O (4 at 2.35 to 2.43 and 4 at 2.77 to 3.01 Å) [1 more O at 3.52 Å]", "Y1 and Y2": "6 O at 2.22 to 2.26 Å [YO₆ octahedron, angles 85 to 95°]", "Bi1 and Bi2": "6 O at 2.09 to 2.12 Å [BiO₆ octahedron]", "O1 and O6": "1 Bi at 2.11 to 2.12 Å, 1 Y at 2.24 to 2.26 Å, 1 Ca at 2.35 to 2.43 Å and 1 Sr at 2.50 to 2.61 Å", "O2 and O3": "1 Bi at 2.09 to 2.10 Å, 1 Y at 2.22 to 2.23 Å, 2 Sr (1 at 2.49 to 2.50 and 1 at 2.88 to 2.93 Å) and 1 Ca at 2.77 to 2.82 Å", "O4 and O5": "1 Bi at 2.11 to 2.12 Å, 1 Y at 2.25 to 2.26 Å, 2 Ca (1 at 2.39 and 1 at 2.99 to 3.01 Å) and 1 Sr at 2.75 to 2.76 Å"}, "shortest_distances_of_other_pairs_Å": {"Sr–Y": 3.39, "Sr–Bi": 3.4, "Ca–Y": 3.4, "Ca–Bi": 3.4}, "lowest_mixture_of_other_formulas": [{"formula": "Sr2YBiO6", "space_group": "P2_1/c", "share_of_atoms": 0.5, "formation_energy_eV_per_atom": -2.67, "structure_is_by_analogy": true}, {"formula": "Ca4Bi2O9", "space_group": "P2_1/c", "share_of_atoms": 0.375, "formation_energy_eV_per_atom": -2.258, "structure_is_by_analogy": true}, {"formula": "Y2O3", "space_group": "Ia-3", "share_of_atoms": 0.125, "formation_energy_eV_per_atom": -3.871, "structure_is_from": "the Materials Project"}], "energy_above_that_mixture_meV_per_atom": 3}, "structure": {"cell": {"a": 5.788, "b": 5.964, "c": 8.309, "alpha": 90.01, "beta": 89.86, "gamma": 89.89}, "sites": [["Sr", "2i", 0.0106, 0.5501, 0.2491], ["Ca", "2i", 0.4864, 0.0485, 0.2502], ["Y", "1a", 0, 0, 0], ["Y", "1h", 0.5, 0.5, 0.5], ["Bi", "1b", 0, 0, 0.5], ["Bi", "1e", 0.5, 0.5, 0], ["O", "2i", 0.1164, 0.0294, 0.7406], ["O", "2i", 0.1903, 0.2895, 0.4474], ["O", "2i", 0.2052, 0.3071, 0.045], ["O", "2i", 0.294, 0.8091, 0.4384], ["O", "2i", 0.3154, 0.7948, 0.063], ["O", "2i", 0.4062, 0.5585, 0.7589]], "relaxed_in": "r²SCAN", "before_relaxation": {"source": "a calculated one from the Materials Project", "space_group": "P-1", "cell": {"a": 5.864, "b": 6.038, "c": 8.418, "alpha": 89.97, "beta": 89.81, "gamma": 89.96}, "sites": [["Sr", "2i", 0.0107, 0.5498, 0.2501], ["Ca", "2i", 0.4859, 0.0488, 0.2485], ["Y", "1a", 0, 0, 0], ["Y", "1h", 0.5, 0.5, 0.5], ["Bi", "1b", 0, 0, 0.5], ["Bi", "1e", 0.5, 0.5, 0], ["O", "2i", 0.1193, 0.0337, 0.7418], ["O", "2i", 0.1903, 0.2924, 0.446], ["O", "2i", 0.2058, 0.304, 0.0502], ["O", "2i", 0.2954, 0.8084, 0.4365], ["O", "2i", 0.3139, 0.7961, 0.0627], ["O", "2i", 0.4018, 0.5584, 0.7577]]}}, "notes_on_the_results": {"notes": ["Through its 8 O, Sr shares faces with 1 Y and 1 Bi, edges with 2 Sr, 2 Ca, 2 Y and 2 Bi, and corners with 6 Ca, 1 Y and 1 Bi. Through its 8 O, Ca shares faces with 1 Y and 1 Bi, edges with 2 Sr, 2 Ca, 2 Y and 2 Bi, and corners with 6 Sr, 1 Y and 1 Bi. Through its 6 O, Y1 shares faces with 2 Sr, edges with 4 Ca, and corners with 2 Sr and 6 Bi. Through its 6 O, Y2 shares faces with 2 Ca, edges with 4 Sr, and corners with 2 Ca and 6 Bi. Through its 6 O, Bi1 shares faces with 2 Sr, edges with 4 Ca, and corners with 2 Sr and 6 Y. Through its 6 O, Bi2 shares faces with 2 Ca, edges with 4 Sr, and corners with 2 Ca and 6 Y.", "The formation energy is relative to fcc Sr (ferromagnetic in r²SCAN, unlike the real metal; the moments lower that metal by about 8 meV per Sr atom), fcc Ca, hcp Y (ferromagnetic in r²SCAN, unlike the real metal; the moments lower that metal by about 40 meV per Y atom), rhombohedral Bi and O₂ molecules.", "Learned potentials relaxed some other structures of this formula and put them higher, and DFT didn't calculate them, so one may still be lower. The nearest are in space groups P222 and P-4n2, and are estimated to lie about 40 and 65 meV per atom higher.", "No moments survive from a start with parallel spins.", "The band gap is indirect, from the zone-boundary point k = (0, 0.5, −0.5) to Γ. The least direct gap lies at Γ. Here k is in the reciprocal axes of the conventional cell."]}, "run_times": {"relaxation_and_ground_state": ["The learned potential PET-MAD, first guess at the structure, which DFT may not use (20 atoms): 16 s on 4 vCPUs (AMD EPYC).", "r²SCAN single point, 3 runs (20 atoms): from 18 s (24 k-points) to 74 s (140 k-points) on 4 vCPUs, summing to 2.0 min.", "r²SCAN relaxation (20 atoms, 36 k-points, 5 steps): 17 s on 4 vCPUs (AMD EPYC 9R45).", "r²SCAN single point with band energies (20 atoms, 36 k-points, bands at 131 k-points): 13 s on 16 vCPUs (AMD EPYC).", "r²SCAN single point with band energies, 2 runs (20 atoms, 36 k-points): 16 s (bands at 36 k-points) and 18 s (bands at 15 k-points) on 4 vCPUs.", "r²SCAN+SOC single point with band energies (20 atoms, 24 k-points, bands at 12 k-points): 69 s on 4 vCPUs (Intel Xeon Platinum 8488C).", "Together these used 20 vCPU-minutes."]}}